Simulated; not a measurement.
{"material": "amorphous Al₆₀Ba₄₀ oxide", "nominal_atomic_percent": {"Al": 26.09, "Ba": 17.39, "O": 56.52}, "how_its_cells_were_made": "The learned potential PET-MAD-S 1.6 cooled 6 melts of about 100 atoms (starting temperature 3400 to 4100 K) at 75 to 91 K/ps, with its pressure corrected to DFT's, to 45% of their starting temperature, and then to 300 K in a few ps. VASP, in r²SCAN+rVV10 without spin, then relaxed each glass's atoms and volume at 0 K. Springs kept the hot anions from pairing. So fast a quench leaves more disorder than a real glass has, and the composition may really crystallise or unmix.", "cell": "Number 6 of 6. One cell's values scatter about the glass's.", "atoms_in_the_cell": {"Al": 26, "Ba": 17, "O": 56}, "structure": {"method": "A learned potential's quench, last relaxed in r²SCAN+rVV10 by our DFT code.", "cubic_cell_side_angstrom": 11.614, "positions_angstrom": {"Al": [[1.93, 5.34, 5.59], [2.04, 1.23, 10.45], [6.17, 5.42, 11.06], [3.53, 0.31, 4.02], [0.24, 5.48, 0.18], [1.68, 7.5, 10.43], [2.75, 7.4, 7.68], [4.26, 3.17, 5.52], [9.88, 2.46, 4.26], [10.65, 0.62, 11.41], [8.4, 1.16, 1.99], [6.79, 10.58, 9.75], [2.12, 9.85, 11.12], [6.68, 8.27, 0.28], [10.27, 10.97, 3.82], [0.12, 5.35, 3.44], [0.2, 1.42, 8.62], [9.34, 0.01, 8.81], [9.45, 2.65, 7.32], [1.21, 10.8, 2.08], [4.62, 7.18, 5.57], [0.05, 8.67, 4.11], [8.87, 6.61, 10.49], [4.68, 8.1, 9.72], [2.83, 9.51, 5.66], [6.23, 5.63, 4.39]], "Ba": [[2.87, 4.15, 9.4], [9.54, 6.03, 5.65], [6.37, 4.41, 7.78], [4.69, 3.14, 1.83], [7.38, 2.39, 10.68], [11.33, 9.07, 7.92], [8.65, 4.93, 1.78], [1.23, 1.81, 5.6], [3.16, 7.44, 2.22], [4.18, 0.11, 8.05], [11.04, 5.12, 8.65], [0.79, 2.53, 1.58], [4.96, 11.19, 0.78], [6.51, 9.18, 3.68], [10.16, 9.11, 0.48], [7.18, 8.24, 7.64], [6.72, 1.45, 4.74]], "O": [[1.99, 1.59, 8.65], [9.15, 7.36, 8.91], [2.93, 11.27, 5.56], [0.42, 5.77, 6.33], [10.93, 1.02, 3.97], [10.78, 3.99, 4.19], [4.54, 8.92, 5.63], [3.06, 6.61, 6.12], [1.62, 6.75, 8.87], [6.75, 1.4, 1.45], [5.56, 4.02, 4.62], [7.83, 5.19, 10.42], [2.86, 2.24, 11.58], [5.79, 7.18, 10.75], [1.63, 6.55, 0.24], [0.25, 11.54, 0.82], [8.57, 2.51, 3.13], [10.44, 9.63, 5.07], [11.22, 2.69, 7.59], [9.57, 1.61, 0.73], [8.74, 11.24, 2.94], [4.94, 6.74, 3.89], [7.81, 5.97, 3.84], [2.82, 3.92, 6.2], [0.71, 8.99, 10.48], [5.98, 0.48, 9.95], [2.25, 9.04, 7.28], [1.81, 5.18, 3.83], [9.72, 11.13, 10.46], [11.16, 7.03, 3.68], [5.15, 2.31, 6.78], [8.86, 1.68, 8.66], [5.58, 8.66, 1.56], [8.85, 4.28, 7.4], [2.29, 9.73, 1.23], [8.01, 10.54, 8.42], [6.12, 4.96, 1.11], [0.21, 1.44, 10.39], [10.5, 6.36, 11.11], [7.15, 9.83, 11.27], [5.52, 9.49, 9.1], [11.43, 4.93, 1.77], [9.08, 2.01, 5.75], [8.21, 7.42, 0.35], [5.25, 4.29, 10.11], [3.21, 8.47, 10.59], [2.15, 0.37, 2.92], [3.73, 2.05, 4.28], [1.77, 8.83, 4.43], [6.16, 6.42, 6.08], [5.05, 11.26, 3.5], [4.34, 7.1, 8.35], [0.67, 4.19, 10.74], [11.44, 9.93, 2.82], [10.98, 11.58, 8.06], [2.76, 11.27, 10.43]]}}, "density": {"method": "The volume that VASP's r²SCAN+rVV10 gave after the learned potential's quench.", "known_error": "It was 4% from the measured density (root mean square) in 45 oxide glasses and dense films.", "g_per_cm3": 4.17}, "thermal_conductivity": {"method": "Calculated by the harmonic theory of Allen and Feldman, in r²SCAN+rVV10 without spin, by our plane-wave PAW DFT code. That relaxed the cell's atoms again at its volume, to 0.003 eV/Å, and found its force constants by perturbation theory, at 500 eV and Γ. They were interpolated to 4×4×4 wavevectors, with the long-ranged forces of the Born charges. A mode's diffusivity sums its couplings to the others by the heat flux, and we gave that sum's delta function a Gaussian's standard deviation of 1.1 meV, which is four spacings of the lower half of the modes. The modes have Bose–Einstein statistics, and the structure is frozen at every temperature. Anharmonicity, the long free paths of sound waves, any electrons' heat and a film's interfaces are left out.", "known_error": "It usually reads low, and it failed its check on films. For about 55 bulk oxide glasses at room temperature, it gave a median 0.8 of the measured value, and 0.65 to 1.1 for eight in ten. About a quarter of those were measured as diffusivities, which we multiplied by our own heat capacities. For 19 oxide and nitride films the median was 0.8 too, but that range was 0.5 to 1.6, and it predicted the changes between one laboratory's films no better than assuming none. In–Zn and In–Ga–Zn oxides read 0.45 to 0.75, and no oxide of Hf or Zr could be checked. Other temperatures are nearly unchecked, and the cold values can be much lower still, as Si₃N₄'s was at 100 K.", "at_300_k_w_per_m_k": 0.635, "along_x_y_and_z_at_300_k_w_per_m_k": [0.585, 0.722, 0.6], "by_temperature_w_per_m_k": {"100 K": 0.339, "150 K": 0.456, "200 K": 0.537, "250 K": 0.594, "300 K": 0.635, "400 K": 0.689, "500 K": 0.72, "600 K": 0.738}}, "dielectric_response": {"method": "Perturbation theory in r²SCAN+rVV10 by our DFT code, on a shifted 2×2×2 mesh, with the ions' part from the harmonic modes at Γ. One soft mode can dominate that part in a cell.", "known_error": "These weren't themselves checked against measurements. In 356 oxide cells both constants were a median 2% above those of a method in VASP, whose static constant erred by about 25% against measured oxides. That one was 1.6 to 1.8 times too high for five of nine films with much La or Zr, and only 0.4 to 0.6 of the four highest measured constants, those of Nb₂O₅, SrTa₂O₆, LaLuO₃ and a bismuth borate.", "electronic_dielectric_constant": 2.98, "static_dielectric_constant": 11.6, "mean_born_charges_e": {"Al": 2.49, "Ba": 2.62, "O": -1.95}}, "run_times": ["r²SCAN+rVV10 relaxation, perturbation theory with a field and Allen–Feldman sums in our DFT code (99 atoms): 477 s on 16 vCPUs (AMD EPYC)."]}